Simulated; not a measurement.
{"formula": "C8H18BBr2NO2", "space_group": "P-1", "property": "relaxed structure and formation energy", "method": {"name": "r²SCAN+rVV10", "program": "dft", "known_error": "On molecular and organic crystals with hydrogen in our tests, none with a Hubbard U, it put 14 formation energies 0.1 eV per atom below their measured enthalpies, and made volumes 5% too small, on average. Its competing phases and elements may have used any of our builds. Put on one zero, their energies agreed within 0.13 meV per atom in nine of ten, but about one magnetic run in fifty ended in another state."}, "notes": ["The hull is built from a list of measured and predicted phases of these elements, in the same method. Most of those were relaxed by a learned potential and then loosely by DFT, which in a few left the potential's cell as it was.", "The formation energy leaves out zero-point energy, which matters with so much hydrogen.", "The cohesive energy is relative to free atoms, and not to free molecules.", "An organic compound can lie far above the hull and still keep, since its bonds change only over high barriers.", "The groups are judged by their atoms' distances, and leave out bonds to metals.", "A label such as C1 counts that element's sites, in the structure's order.", "Our list of phases has no other structure of this formula, so none was compared.", "In a crystal of molecules, the gap in r²SCAN+rVV10 was typically 35 to 45% narrower than by G₀W₀ in our tests."], "structure": {"cell": {"a": 6.763, "b": 9.392, "c": 10.38, "alpha": 103.44, "beta": 101.34, "gamma": 99.28}, "sites": [["C", "2i", 0.0787, 0.1123, 0.3834], ["C", "2i", 0.0566, 0.6991, 0.7293], ["C", "2i", 0.1188, 0.2199, 0.2974], ["C", "2i", 0.2635, 0.0464, 0.7], ["C", "2i", 0.2473, 0.6202, 0.0916], ["C", "2i", 0.2787, 0.8876, 0.1388], ["C", "2i", 0.3248, 0.331, 0.3656], ["C", "2i", 0.3269, 0.7711, 0.3256], ["H", "2i", -0.017, 0.8384, 0.5312], ["H", "2i", 0.0232, 0.6243, 0.7924], ["H", "2i", 0.0749, 0.6308, 0.6331], ["H", "2i", 0.0851, 0.6136, 0.0923], ["H", "2i", 0.1304, 0.1521, 0.1989], ["H", "2i", 0.1161, 0.8697, 0.1399], ["H", "2i", 0.1616, 0.7598, 0.3163], ["H", "2i", 0.2047, 0.7764, 0.7813], ["H", "2i", 0.2198, 0.0774, 0.4222], ["H", "2i", 0.3207, 0.4006, 0.465], ["H", "2i", 0.2695, 0.6151, -0.0101], ["H", "2i", 0.2964, 0.8806, 0.0359], ["H", "2i", 0.3023, 0.5293, 0.1256], ["H", "2i", 0.3596, 0.405, 0.3022], ["H", "2i", 0.3628, 0.9957, 0.2073], ["H", "2i", 0.3784, 0.6783, 0.3581], ["H", "2i", 0.4109, 0.877, 0.3974], ["H", "2i", 0.4522, 0.2734, 0.3809], ["B", "2i", 0.3915, 0.2063, 0.8052], ["O", "2i", 0.0624, 0.026, 0.6998], ["O", "2i", 0.3328, 0.954, 0.6289], ["N", "2i", 0.3664, 0.7671, 0.1874], ["Br", "2i", 0.2778, 0.3742, 0.7442], ["Br", "2i", 0.346, 0.2098, 0.9945]], "relaxed_in": "r²SCAN+rVV10", "before_relaxation": {"source": "a measured one from the Crystallography Open Database", "space_group": "P-1", "cell": {"a": 6.831, "b": 9.634, "c": 10.705, "alpha": 105.14, "beta": 98.89, "gamma": 98.77}, "sites": [["C", "2i", 0.0627, 0.1198, 0.3813], ["C", "2i", 0.0649, 0.7109, 0.7411], ["C", "2i", 0.1099, 0.2246, 0.2976], ["C", "2i", 0.2661, 0.0447, 0.6994], ["C", "2i", 0.272, 0.6262, 0.0894], ["C", "2i", 0.2922, 0.8886, 0.1415], ["C", "2i", 0.3072, 0.3415, 0.371], ["C", "2i", 0.3261, 0.7718, 0.3182], ["H", "2i", 0.0052, 0.8328, 0.5486], ["H", "2i", 0.0278, 0.6457, 0.7939], ["H", "2i", 0.1035, 0.6547, 0.6615], ["H", "2i", 0.1256, 0.6159, 0.0835], ["H", "2i", 0.1397, 0.1642, 0.2141], ["H", "2i", 0.1465, 0.8725, 0.1395], ["H", "2i", 0.1792, 0.7594, 0.3103], ["H", "2i", 0.1792, 0.7897, 0.7933], ["H", "2i", 0.1911, 0.1014, 0.4247], ["H", "2i", 0.2793, 0.411, 0.4478], ["H", "2i", 0.3031, 0.6217, 0.0022], ["H", "2i", 0.3158, 0.885, 0.0528], ["H", "2i", 0.3176, 0.5463, 0.1191], ["H", "2i", 0.3529, 0.3945, 0.3107], ["H", "2i", 0.3582, 0.9849, 0.2031], ["H", "2i", 0.3724, 0.6912, 0.3461], ["H", "2i", 0.3925, 0.8655, 0.3839], ["H", "2i", 0.413, 0.2921, 0.4005], ["B", "2i", 0.3815, 0.2014, 0.8042], ["O", "2i", 0.0663, 0.0196, 0.699], ["O", "2i", 0.3418, 0.9574, 0.628], ["N", "2i", 0.3786, 0.7709, 0.1862], ["Br", "2i", 0.271, 0.3637, 0.7476], ["Br", "2i", 0.3216, 0.2039, 0.9847]]}}, "values": {"formation_energy_eV_per_atom": -0.339, "energy_above_hull_meV_per_atom": 169, "cohesive_energy_eV_per_atom": 4.2, "band_gap_eV": 4.6, "gap_is_direct": false, "least_direct_gap_eV": 4.63, "density_g_per_cm3": 1.79, "volume_Å3_per_atom": 9.59, "magnetic_order": "none", "covalent_groups_of_non_metals_per_formula_unit": {"C8H18BBr2NO2": 1}, "dimensions_of_bonding": 0, "is_polar": false, "nearest_neighbours_Å": {"C–H": 1.08, "C–O": 1.22, "C–N": 1.49, "B–N": 1.6, "B–Br": 2.04}, "neighbours": {"C1": "2 H at 1.09 Å (109° apart), 1 O at 1.45 Å and 1 C at 1.52 Å (O–C–C 111°)", "C2 and C7": "3 H at 1.09 Å and 1 C at 1.52 to 1.53 Å", "C3": "1 H at 1.10 Å and 3 C (2 at 1.52 and 1 at 1.53 Å)", "C4": "2 O at 1.22 and 1.34 Å (122° apart) and 1 B at 1.63 Å", "C5, C6 and C8": "3 H at 1.08 to 1.09 Å and 1 N at 1.49 to 1.50 Å", "H1, H2, H3, H4, H5, H6, H7, H8, H9, H10, H11, H12, H13, H14, H15, H16, H17 and H18": "1 C at 1.08 to 1.10 Å", "B": "1 N at 1.60 Å, 1 C at 1.63 Å (N–B–C 112°) and 2 Br at 2.04 Å", "O1": "2 C at 1.34 and 1.45 Å (120° apart)", "O2": "1 C at 1.22 Å", "N": "3 C (1 at 1.49 and 2 at 1.50 Å) and 1 B at 1.60 Å", "Br1 and Br2": "1 B at 2.04 Å"}, "lowest_mixture_of_other_formulas": [{"formula": "CH4", "space_group": "I-43m", "share_of_atoms": 0.469, "formation_energy_eV_per_atom": -0.258, "structure_is_from": "the Materials Project"}, {"formula": "NH4Br", "space_group": "P-43m", "share_of_atoms": 0.188, "formation_energy_eV_per_atom": -0.6, "structure_is_from": "the Materials Project"}, {"formula": "C", "share_of_atoms": 0.156}, {"formula": "B2O3", "space_group": "Cmc2_1", "share_of_atoms": 0.078, "formation_energy_eV_per_atom": -2.582, "structure_is_from": "the Materials Project"}, {"formula": "(H3O)Br", "space_group": "R3m", "share_of_atoms": 0.078, "formation_energy_eV_per_atom": -0.827, "structure_is_from": "the Materials Project"}, {"formula": "HBr", "space_group": "Cmc2_1", "share_of_atoms": 0.031, "formation_energy_eV_per_atom": -0.264, "structure_is_from": "the Materials Project"}], "energy_above_that_mixture_meV_per_atom": 169}, "measured": ["Measured at 110 K: a = 6.831 Å, b = 9.634 Å, c = 10.705 Å, α = 105.14°, β = 98.89° and γ = 98.77° (Organometallics, 2004; COD 4062759). The relaxed volume is 6.7% smaller. In the measured cell, the relaxed fractional coordinates put every atom but H within 0.18 Å of its measured place, and every H within 0.41 Å. A measured place of H is often rough, above all where it was found with X-rays, which hardly see H and put it too near the atom that it is bonded to."], "notes_on_the_results": {"notes": ["DFT reaches this structure both by itself and after a learned potential has taken the relaxation's first steps. No distortion of lower symmetry was looked for, except any that an order of spins or orbitals brings, so the crystal may be unstable against one.", "Its volume ends 7% smaller than in the measured structure from which it began. The calculation leaves out thermal and zero-point expansion.", "The strongest bonds, judged by their lengths, form separate C₈H₁₈BO₂NBr₂ groups, and the shortest contact between those is H–H at 2.32 Å. Between atoms other than H it is C–O at 3.21 Å.", "The formation energy is relative to graphite, H₂ molecules, α-rhombohedral B, O₂ molecules, N₂ molecules and solid Br₂.", "No moments survive from a start with parallel spins.", "The band gap is indirect, from the zone-boundary point k = (−0.5, 0.5, 0.5) to a point near k = (−0.26, 0.1, 0.55). The least direct gap lies at a point near k = (−0.38, 0.24, 0.48). Here k is in the reciprocal axes of the conventional cell."]}, "run_times": {"relaxation_and_ground_state": ["The learned potential PET-MAD, first guess at the structure, which DFT may not use (64 atoms): 40 s on 4 vCPUs (AMD EPYC).", "r²SCAN+rVV10 single point, 2 runs (64 atoms, 16 k-points, spin-polarised): 9 to 13 s each on 16 vCPUs (AMD EPYC).", "r²SCAN+rVV10 relaxation, 5 runs (64 atoms): from 6 s (16 k-points, 2 steps) to 33 s (16 k-points, 13 steps) on 16 vCPUs (AMD EPYC), summing to 85 s.", "r²SCAN+rVV10 single point with band energies, 3 runs (64 atoms, 16 k-points): from 5 s (bands at 15 k-points) to 25 s (bands at 82 k-points) on 16 vCPUs (AMD EPYC), summing to 42 s.", "Together these used 42 vCPU-minutes."]}}